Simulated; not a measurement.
{"formula": "K2Mn3V2O8(CO3)", "space_group": "P6_3/m", "property": "relaxed structure and formation energy", "method": {"name": "r²SCAN+U (U = 1.7 eV on Mn and 1 eV on V)", "program": "dft", "known_error": "On oxides and halides with a U in our tests, it missed measured formation enthalpies by 0.03 eV per atom and volumes by 1% on average. Its competing phases and elements may have used any of our builds. Put on one zero, their energies agreed within 0.13 meV per atom in nine of ten, but about one magnetic run in fifty ended in another state."}, "notes": ["A learned potential took the relaxation's first steps, and DFT finished it. No distortion of lower symmetry was looked for, except any that an order of spins or orbitals brings, so the crystal may be unstable against one.", "The energies of the metals with a U, and of O₂, F₂ and Cl₂, each have a shift that is fitted to measured formation enthalpies.", "A label such as Mn1 counts that element's sites, in the structure's order.", "Our list of phases has no other structure of this formula, so none was compared.", "In our tests on oxides of divalent Mn or Ni, the gap in r²SCAN with a U was mostly too narrow, by up to 1.8 eV.", "r²SCAN+U can choose the wrong magnetic order, or give one to a crystal that really has none."], "caution": "Some of these results are doubtful; see the notes after them.", "values": {"formation_energy_eV_per_atom": -2.248, "energy_above_hull_meV_per_atom": 0, "band_gap_eV": 2.36, "gap_is_direct": true, "least_direct_gap_eV": 2.36, "density_g_per_cm3": 3.4, "volume_Å3_per_atom": 13.71, "magnetic_order": "antiferromagnetic", "kind_of_order_is_decided_in_this_method": false, "net_moment_μB_per_formula_unit": 0.0, "dimensions_of_bonding": 3, "is_polar": false, "nearest_neighbours_Å": {"C–O": 1.29, "V–O": 1.69, "Mn–O": 2.11, "K–O": 2.77}, "neighbours": {"K": "9 O (3 at 2.77, 3 at 2.89 and 3 at 3.00 Å)", "Mn1": "5 O (2 at 2.11 and 3 at 2.14 Å) [MnO₅ trigonal bipyramid]", "Mn2": "6 O (3 at 2.14 and 3 at 2.18 Å) [MnO₆ octahedron, angles 86 to 94°]", "V": "4 O (1 at 1.69 and 3 at 1.73 Å) [VO₄ tetrahedron]", "C": "3 O at 1.29 Å", "O1": "1 V at 1.69 Å, 1 Mn at 2.11 Å (V–O–Mn 180°) and 3 K at 3.00 Å", "O2": "1 C at 1.29 Å, 1 Mn at 2.14 Å (C–O–Mn 119°) and 2 K at 2.77 Å", "O3": "1 V at 1.73 Å, 2 Mn at 2.14 and 2.18 Å and 1 K at 2.89 Å"}, "shortest_distances_of_other_pairs_Å": {"Mn–Mn": 3.0, "Mn–V": 3.44, "K–V": 3.47, "V–V": 3.58, "K–Mn": 3.63}, "lowest_mixture_of_other_formulas": [{"formula": "KMnVO4", "space_group": "R-3", "share_of_atoms": 0.737, "formation_energy_eV_per_atom": -2.356, "structure_is_from": "our own calculations"}, {"formula": "MnCO3", "space_group": "R-3c", "share_of_atoms": 0.263, "formation_energy_eV_per_atom": -1.855, "structure_is_from": "the Materials Project"}], "energy_above_that_mixture_meV_per_atom": -24}, "measured": ["Measured at an unlisted temperature: a = 5.201 Å and c = 22.407 Å (Yakubovich et al., Inorganic Chemistry, 2013; COD 4333726). The relaxed volume is 0.7% smaller. In the measured cell, the relaxed fractional coordinates put every atom within 0.02 Å of its measured place.", "Measured: volume 13.81 Å³/atom (293 K, diffraction)."], "structure": {"cell": {"a": 5.187, "c": 22.362}, "sites": [["K", "4f", "1/3", "2/3", 0.6583], ["Mn", "2a", 0, 0, 0.25], ["Mn", "4f", "1/3", "2/3", 0.004], ["V", "4e", 0, 0, 0.08], ["C", "2c", "1/3", "2/3", 0.25], ["O", "4e", 0, 0, 0.1556], ["O", "6h", 0.0667, 0.4427, 0.25], ["O", "12i", 0.0101, 0.6893, 0.5548]], "relaxed_in": "r²SCAN+U (U = 1.7 eV on Mn and 1 eV on V)", "before_relaxation": {"source": "a measured one from the Crystallography Open Database", "space_group": "P6_3/m", "cell": {"a": 5.201, "c": 22.407}, "sites": [["K", "4f", "1/3", "2/3", 0.6578], ["Mn", "2a", 0, 0, 0.25], ["Mn", "4f", "1/3", "2/3", 0.0046], ["V", "4e", 0, 0, 0.0799], ["C", "2c", "1/3", "2/3", 0.25], ["O", "4e", 0, 0, 0.1552], ["O", "6h", 0.0681, 0.4434, 0.25], ["O", "12i", 0.0106, 0.6902, 0.5549]]}}, "notes_on_the_results": {"notes": ["The hull is built from a list of measured and predicted phases of these elements, in the same method. Most of those were relaxed by a learned potential and then loosely by DFT, which in a few left the potential's cell as it was. Where a further search of such a phase's structure and magnetic order ended lower and lowers the hull, that result counts.", "Through its 5 O, Mn1 shares corners with 2 V and 3 C. Through its 6 O, Mn2 shares edges with 3 Mn, and corners with 6 V. Through its 4 O, V shares corners with 7 Mn. Through its 3 O, C shares corners with 3 Mn. That count leaves out K.", "The formation energy is relative to bcc K, Mn's fitted energy, V's fitted energy, graphite and O₂'s fitted energy.", "The relaxed crystal is itself among the listed phases, one from the Materials Project, and the Materials Project or the COD lists a sample in its space group.", "The magnetic order is undecided, since the lowest states are too close to rank with confidence.", "The gap depends on the order: in r²SCAN+U and on the same k-points, another state, with a net moment of 5.0 μB per formula unit, has a gap that is 0.06 eV narrower.", "Occupations of the d shells' natural orbitals, out of 1 for each spin, with U = 1.7 eV on Mn and 1 eV on V: Mn1, majority 0.99 × 4, 0.97 and minority 0.09, 0.05 × 2, 0.03 × 2; Mn2, majority 0.99 × 3, 0.97 × 2 and minority 0.10 × 2, 0.03 × 3; V, majority 0.36, 0.35 × 2, 0.30 × 2 and minority 0.34 × 3, 0.29 × 2.", "The band gap is direct, at H."]}, "run_times": {"relaxation_and_ground_state": ["The learned potential PET-OMat, first guess at the structure, which DFT may not use (38 atoms): 12 s on 4 vCPUs (AMD EPYC).", "r²SCAN+U single point, 20 runs (spin-polarised): from 7 s (38 atoms, 25 k-points, light settings) to 84 s (76 atoms, 48 k-points) on 16 vCPUs (AMD EPYC), summing to 7.2 min.", "r²SCAN+U relaxation, 4 runs (spin-polarised, 6 steps): from 20 s (38 atoms, 25 k-points) to 84 s (38 atoms, 96 k-points) on 16 vCPUs (AMD EPYC), summing to 4.1 min.", "r²SCAN+U single point with band energies, 3 runs (38 atoms, 96 k-points, spin-polarised): from 45 s (bands at 14 k-points) to 63 s (bands at 31 k-points) on 16 vCPUs (AMD EPYC), summing to 2.6 min.", "Together these used 3.7 vCPU-hours."]}}